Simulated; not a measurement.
{"formula": "Y3Zn2Al9", "space_group": "Immm", "property": "optical response and colour of a metal", "method": {"name": "r²SCAN", "program": "dft", "known_error": "In our tests on 21 metals, its reflectance near 633 nm missed the measured one by 4 percentage points in the median, but by 19 to 28 in copper, TiN and AuAl₂, and in an earlier test by 38 in VN."}, "notes": ["The spectrum is that of independent particles, without local fields or spin–orbit coupling. The free electrons' damping isn't calculated, but taken as 0.1 eV. The transitions between bands are smeared by 0.1 eV, and their lifetimes, which would smooth peaks and dips, are left out.", "A reflectance is a flat surface's at normal incidence, and the colour is that of its mirror reflection in daylight. They and ε are means over polarisations. The film is free-standing and has that mean ε, and the sunlight is AM1.5G. The sphere is far smaller than the wavelength, and a value for a range is a mean over photon energy. The dip is the lowest clear local minimum from 390 to 750 nm, and its place is only rough.", "The lowest plasmon is taken as the first energy at which ε₁ rises through zero with an ε₂ under 2, or under 5 if that zero is sharp. The strongest peak of energy loss can lie far higher. Over 8 eV ε₁ often grazes zero, so the plasmon can be many eV wide, and another zero could have counted. Its energy hasn't been tested against measurement."], "values": {"unscreened_plasma_energy_of_free_electrons_eV": 4.03, "least_unscreened_plasma_energy_over_polarisations_eV": 3.69, "polarisation_of_plasmon_and_onset": "along c", "lowest_plasmon_eV": 14.63, "interband_onset_eV": null, "reflectance_percent": {"450 nm": 61, "550 nm": 62, "633 nm": 61, "650 nm": 61}, "permittivity_at_633_nm": {"ε1": -0.81, "ε2": 31}, "dip_in_reflectance": {"wavelength_nm": 470, "reflectance_percent": 60}, "interband_ε2": {"0.5 eV": 71, "0.75 eV": 57, "1 eV": 45, "1.25 eV": 37, "1.5 eV": 36, "2 eV": 31, "3 eV": 23, "5 eV": 6.2}, "plasmonic_quality_−ε1/ε2_at_633_nm": 0.03, "colour_CIELAB": {"L*": 83, "a*": 0, "b*": 0, "C*": 1}, "sunlight_absorbed_by_an_opaque_piece_percent": 36, "daylight_through_a_10_nm_film_percent": 15, "width_of_hyperbolic_range_eV": 0.0, "absorption_of_a_small_sphere_in_water_um2_per_um3": {"400 to 700 nm": 10, "700 to 1350 nm": 3.9}, "mean_interband_ε2_from_800_to_2500_nm": 47}, "structure": {"cell": {"a": 4.259, "b": 10.035, "c": 12.363}, "sites": [["Y", "2a", 0, 0, 0], ["Y", "4i", 0, 0, 0.315], ["Zn", "4h", 0, 0.2084, 0.5], ["Al", "2d", 0.5, 0, 0.5], ["Al", "8l", 0, 0.2773, 0.1359], ["Al", "8l", 0, 0.3716, 0.3404]], "relaxed_in": "r²SCAN", "starting_structure": "a calculated one from the Alexandria database"}, "ground_state": {"method": "r²SCAN", "program": "dft", "energy_above_hull_meV_per_atom": 39, "magnetic_order": "none"}, "notes_on_the_results": {"notes": ["The free electrons' plasma energy is 4.03 eV (3.8 along a, 3.7 along b and 4.6 along c). The plasmon is given for light polarised along c, where the crystal conducts best. That polarisation's ε₁ first rises through zero at 1.04 eV, but with an ε₂ of 36 that is too damped to count as a plasmon. The lowest zero that is sharp, or has little loss, is the plasmon at 14.63 eV.", "For light polarised along c, the ε₂ of the transitions between bands is already over 1 at 0.3 eV, the lowest energy that is looked at, so no onset is given. A clear window, in which it stays under 1 just above the plasmon, is looked for only where the plasmon lies under 5 eV.", "At 633 nm, by axis, ε is 1.2 + 34i along a, −4.5 + 28i along b and 0.85 + 31i along c.", "The absorption of a small sphere of it in water has no strong, clear peak between 0.5 and 5 eV, but rises to 64 μm² per μm³ by 5 eV. The sphere's plasmon needs ε₁ near −3.5 and a small ε₂.", "From 1.04 eV to 2.02 eV, ε₁ is negative for one polarisation and positive for another, and that is the widest of several such stretches. But to count as hyperbolic it has to be larger in size than ε₂ in both, and no such range is 0.05 eV wide. Within that stretch it comes nearest at 1.32 eV, where ε is 6.2 + 37i along a, −7.9 + 41i along b and 4.4 + 36i along c."]}, "run_times": {"this_property": ["r²SCAN single point with independent-particle optics (14 atoms, 288 k-points, 144-point k-mesh for the optics, 135 bands, k·p interpolation between the k-points): 39 s on 16 vCPUs (AMD EPYC)."]}}